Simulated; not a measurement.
{"formula": "CaC2", "space_group": "I4/mmm", "property": "point defect", "of": {"defect": "interstitial H"}, "method": {"name": "HSE06 supercell at one k-point, with the atoms held where r²SCAN left them after a search in PBEsol, and corrected for its size", "program": "VASP 6.6.1, with our DFT code for the band gap and the permittivities, and pydefect 0.10.1 for the correction", "known_error": "Hydrogen's levels were 0.09 eV from measured ones on average in eight semiconductors."}, "notes": ["Charges from +1 to −1 were calculated, in a supercell of 48 atoms whose images lie 10.0 Å apart. There, at one mean-value k-point, away from Γ, VASP relaxed eight defect structures with PBEsol, and then, with r²SCAN, the best at each charge that the defect held. A relaxation stops, often at its first step in the second functional, once it is predicted to gain under 4 meV more in the first or 8 meV in the second, and that gain is counted. One that runs out of steps may have up to 50 meV left. The size correction (after Kumagai and Oba) uses a static permittivity of 7.4 to 10.3 by axis.", "Only the nearest neighbours are listed, so longer bonds may be left out.", "The remaining notes are on the crystal's structure and ground state.", "The gap in r²SCAN is typically 20 to 30% too narrow, by our tests."], "caution": "Some of these results are doubtful; see the notes after them.", "structure": {"cell": {"a": 3.866, "c": 6.393}, "sites": [["Ca", "2a", 0, 0, 0], ["C", "4e", 0, 0, 0.4021]], "relaxed_in": "r²SCAN", "starting_structure": "a calculated one from the Materials Project"}, "values": {"host_band_gap_eV": 2.61, "stable_charges": [1, 0], "transition_levels": [{"charges": "+1/0", "above_valence_band_eV": 2.54, "below_conduction_band_eV": 0.07, "kind": "shallow donor"}]}, "ground_state": {"method": "r²SCAN", "program": "our DFT code", "energy_above_hull_meV_per_atom": 94, "magnetic_order": "none"}, "notes_on_the_results": {"notes": ["VASP then ran HSE06 on two of the defect's structures and on the perfect cell, with the atoms held. Those are the states that were stable in r²SCAN or might become so, and the hybrid hasn't tested any other charge. The valence-band top is the perfect cell's highest level, moved by r²SCAN's step from its k-point to the true top, and the gap of 2.6 eV is HSE06's by our DFT code.", "As the Fermi level rises through the gap, the defect's charge goes from +1 to 0. (+1/0) is shallow: no deeper state of its electron was found, and a hydrogen-like model with a calculated band mass of 0.45 free-electron masses binds it by roughly 0.072 eV. No negative state was found to be stable in the gap.", "Counting from the valence-band top, the study from r²SCAN's energies, in the same gap, has (+1/0) shallow, about 0.072 eV from the conduction-band bottom by a hydrogen-like model.", "At a charge of +1, it has 1 C at 1.12 Å.", "In HSE06 some of the charge is in a band at a charge of 0, so that state is left out.", "These further numbers aren't settled. A state at a charge of 0 isn't counted, since some of the charge is in a band. If it is counted, then by HSE06's own states, at +1 and 0, (+1/0) lies 0.18 eV below the conduction-band bottom. The energy of so spread an electron depends on the cell. At its one k-point, the perfect crystal's lowest empty level lies 0.21 eV above the conduction-band bottom, and the electron gains up to 0.17 eV by exchange with itself.", "A shallow level's depth isn't the hybrid's own, since the model takes its mass and permittivity from the study in r²SCAN. HSE06 often makes so wide a gap too narrow, by a few tenths of an eV or, in the widest, by over 2 eV, so levels may lie further from one edge or both than is given, and one just inside the true gap may be missed.", "Another form of this crystal is 4 meV per atom lower, so this one may be unstable to a distortion that this supercell can't hold."]}, "run_times": {"this_property": ["Our DFT code, r²SCAN single point (3 atoms, 200 k-points): 4 s on 4 vCPUs (AMD EPYC).", "Our DFT code, HSE06 single point with band energies (3 atoms, 6×6×6 k-mesh, bands at 3 k-points): 11 s on 16 vCPUs (AMD EPYC).", "Our DFT code, r²SCAN single point with band energies (3 atoms, 432 k-points, bands at 4 k-points): 4 s on 4 vCPUs (AMD EPYC).", "Our DFT code, r²SCAN DFPT Γ-point phonons, permittivity and Born charges with their ground state (3 atoms, 7×7×7 k-mesh, further k-points of its own for the field's response): 14 s on 4 vCPUs (AMD EPYC).", "pydefect, finite-size charge corrections, 9 runs: 2 to 3 s each on 4 vCPUs (AMD EPYC), summing to 23 s.", "Its runs, timed or not, include those on the perfect crystal, and the semilocal search for the defect's structures."]}}